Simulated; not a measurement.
{"film": "amorphous SiO₂ of ordinary density, built by bond switching", "guest": "Zn", "method": "Plane-wave PAW DFT in our DFT code, at Γ, in fixed periodic cells with one added atom of the guest. Many starts were proposed by a learned potential, and r²SCAN found every structure here, with a cutoff of 330 eV, coarse grids and a held total spin. Energies are single points at those structures, with a free spin and the program's search for lower electronic states, in r²SCAN, r²SCAN+rVV10 and PBEsol at 570 eV, and in HSE06 and DD-PBE0 at 510 eV. (The cutoffs are smooth, and the program's warnings quote their upper ends, 10% higher.) Another method may prefer another site, spin or path than r²SCAN's. DD-PBE0 is PBE0 with 1/ε∞ of exact exchange, here 0.47. A full shell with a wide gap was tested for a magnetic state only in r²SCAN. There is no spin–orbit coupling, and no thermal or zero-point term. A cell's highest filled and lowest empty Kohn–Sham levels are given where they lie at the guest, shifted for its images, which can put them outside the gap.", "cells": "The film is modelled by 5 periodic cells, with no surface, which were chosen from 12 for a low energy and a wide gap. Each was built from chosen groups, with no dangling bond, by Wooten, Winer and Weaire's bond switching on our own rough springs, at a chosen 2.2 g/cm³, so its chemistry is assumed, and a deposited film has more defects. The learned potential PET-MAD-S 1.6 then relaxed each, with or without a brief anneal, and kept whichever of 50 or more local disturbances lowered it, and r²SCAN+rVV10 relaxed it to zero stress. This record uses 2 of them.", "check_against_measurements": "We found no measured energy of solution or charge level to check these against. Ten ions' bonds in silica, two silicate glasses and As₂Se₃ were a mean of 3.7% from those in X-ray absorption, and mostly too long, which missed our mark of 3%. The measured ions have compensating charges nearby, which these lack, and six are in a glass of another composition.", "known_errors": "Cells scatter by a median 0.14 eV, and in 10 trials another seed's first search moved the stablest energy by a mean of 0.15 eV (each about 6% of a typical one), and at worst by 0.65 eV. In cells four times as large, 9 energies at charge +1 moved by a mean of 0.02 eV (about 1%), 16 at +2 by 0.10 eV (2%), and 10 at higher charges by 0.25 eV (5%), and at worst by 0.53 eV. About a tenth of charged sites have a potential that is centred away from the guest, and can be further off. VASP's r²SCAN, at the same structures, differed from 21 energies of solution by a mean of 0.04 eV (1.5%). A search twice as hard found a site over 0.1 eV lower for 16 of 81 charges, and ended that much higher for 3. Real films have rarer and deeper sites, and other defects, than a few small cells do, and their density may differ.", "film_alone": {"atoms_in_a_cell": {"Si": 36, "O": 72}, "density_g_per_cm3": 2.27, "r²SCAN_permittivity_at_Γ_as_a_median_of_three_cells": {"static": 3.81, "optical": 2.13}, "gap_at_Γ_eV": {"r²SCAN": 6.45, "r²SCAN+rVV10": 6.32, "PBEsol": 5.72, "HSE06": 7.55, "DD-PBE0": 10.63}}, "definitions": "An energy of solution is that of moving one atom from its own crystal (hcp Zn, relaxed in each semilocal method on a dense mesh), or from the vacuum, to the lowest site found in a cell. Any electrons go to or from the middle of that method's gap. A real contact sets another Fermi level, and each eV higher adds the charge × 1 eV, so a negative energy needn't mean that the metal dissolves. A charge is the whole cell's, and needn't be the guest's oxidation state. Its images are corrected by Kumagai and Oba's scheme. Charges from 0 to +2 were tried. A learned potential relaxed over 100 starts in a cell, in its voids and its bonds, and at each charge r²SCAN relaxed the lowest few and some others. In cell 2 r²SCAN also started from low sites found there for Ca. The guest replaces no atom, so a slow reaction with the film could end lower. A charge has values only if r²SCAN leaves no loose electron, hole or spin in the film in at least half of the cells, though the film's own bonds may take up or give a pair of electrons. A level under 0 or over the gap lies in a band. Two of the film's atoms count as bonded up to 0.33 Å over their covalent radii's sum, unless both are Si, Ge, B or P and they share two or more N, O or C neighbours. A bond is listed as broken or made only if their distance also changes by over 0.5 Å, and a metal's contacts with metals, Si or Ge aren't listed.", "stablest_charge_at_mid-gap": {"r²SCAN": "0", "r²SCAN+rVV10": "0", "PBEsol": "0", "HSE06": "0", "DD-PBE0": "0"}, "its_mean_energy_of_solution_eV": {"from_its_crystal": {"r²SCAN": 1.39, "r²SCAN+rVV10": 1.36, "PBEsol": 1.54}, "from_the_free_atom": {"r²SCAN": -0.08, "r²SCAN+rVV10": -0.33, "PBEsol": -0.04, "HSE06": 0.1, "DD-PBE0": 0.12}}, "mean_charge_levels_over_the_valence_edge_eV": {"r²SCAN": {"+2/+1": 2.4, "+1/0": 2.47}, "r²SCAN+rVV10": {"+2/+1": 2.4, "+1/0": 2.49}, "PBEsol": {"+2/0": 2.13}, "HSE06": {"+2/0": 3.24}, "DD-PBE0": {"+2/0": 5.3}}, "methods_agree_on": {"the_stablest_charge": true, "the_sign_from_its_crystal": true, "the_sign_from_the_free_atom": false}, "by_charge": {"0": {"mean_from_its_crystal_eV": {"r²SCAN": 1.39, "r²SCAN+rVV10": 1.36, "PBEsol": 1.54}, "mean_from_the_free_atom_eV": {"r²SCAN": -0.08, "r²SCAN+rVV10": -0.33, "PBEsol": -0.04, "HSE06": 0.1, "DD-PBE0": 0.12}, "r²SCAN_lowest_sites": {"cell 1": {"from_its_crystal_eV": 1.41, "film's_bonds_changed": "none", "neighbours_Å": "none (the nearest is O at 3.22)", "guest's_Bader_charge_e": 0.09, "cell's_moment_μB": 0, "highest_filled_level": {"over_the_film's_valence_edge_eV": 2.61, "share_on_the_guest": 0.82}, "atoms_within_3.6_Å_of_the_guest_xyz": "O 1.85 -1.87 1.86; O -1.32 1.72 -2.54; O -2.67 1.99 -0.37; O 0.81 -2.67 -1.97; O 2.51 2.30 1.09; O -0.36 -1.35 3.31"}, "cell 2": {"from_its_crystal_eV": 1.38, "film's_bonds_changed": "none", "neighbours_Å": "none (the nearest is O at 3.22)", "guest's_Bader_charge_e": 0.08, "cell's_moment_μB": 0, "highest_filled_level": {"over_the_film's_valence_edge_eV": 2.54, "share_on_the_guest": 0.83}, "atoms_within_3.6_Å_of_the_guest_xyz": "O -2.71 1.50 0.89; O 2.34 -2.10 -1.16; O -0.37 -1.88 3.00"}}}, "+1": {"mean_from_its_crystal_eV": {"r²SCAN": 2.14, "r²SCAN+rVV10": 2.03, "PBEsol": 2.34}, "mean_from_the_free_atom_eV": {"r²SCAN": 0.67, "r²SCAN+rVV10": 0.34, "PBEsol": 0.76, "HSE06": 0.7, "DD-PBE0": 0.17}, "r²SCAN_lowest_sites": {"cell 1": {"from_its_crystal_eV": 2.14, "charge_correction_in_that_eV": 0.42, "film's_bonds_changed": "none", "neighbours_Å": "O 2.08, O 2.11", "guest's_Bader_charge_e": 0.81, "cell's_moment_μB": 1.0, "guest's_Hirshfeld_moment_μB": 0.68, "highest_filled_level": {"over_the_film's_valence_edge_eV": 1.41, "share_on_the_guest": 0.67}, "lowest_empty_level": {"over_the_film's_valence_edge_eV": 3.12, "share_on_the_guest": 0.64}, "atoms_within_3.6_Å_of_the_guest_xyz": "O -0.37 -1.99 0.51; O -1.37 0.63 1.47; O 1.69 -1.25 1.76; O 1.56 2.53 0.37; O -1.63 -1.91 -1.73; Si 0.92 -2.60 1.37; Si -1.98 2.17 1.11; O -0.92 3.04 0.28; Si -1.43 -2.85 -0.44; Si -1.67 -0.06 2.98; O -0.36 -0.31 -3.47; O 3.29 0.66 1.10"}, "cell 2": {"from_its_crystal_eV": 2.15, "charge_correction_in_that_eV": 0.43, "film's_bonds_changed": "none", "neighbours_Å": "O 2.18, O 2.29, O 2.41", "guest's_Bader_charge_e": 0.82, "cell's_moment_μB": 1.0, "guest's_Hirshfeld_moment_μB": 0.69, "highest_filled_level": {"over_the_film's_valence_edge_eV": 1.58, "share_on_the_guest": 0.67}, "lowest_empty_level": {"over_the_film's_valence_edge_eV": 3.23, "share_on_the_guest": 0.63}, "atoms_within_3.6_Å_of_the_guest_xyz": "O 0.85 0.86 -1.81; O -0.78 1.95 0.92; O -2.17 -0.12 -1.04; O 0.76 -1.54 -2.28; O 2.10 -2.23 -0.11; Si 0.53 -0.17 -3.08; Si -3.22 -0.37 0.22; Si -1.96 1.65 2.04; O 1.20 3.03 -0.41; O -2.72 -1.73 0.96; Si 1.42 2.41 -1.88; Si 0.16 3.29 0.81; O -1.30 0.65 3.12; O -3.10 0.89 1.20; Si -2.27 0.55 -2.55; Si 2.06 -2.34 -1.73; O -1.05 -0.06 -3.43"}}}, "+2": {"mean_from_its_crystal_eV": {"r²SCAN": 2.96, "r²SCAN+rVV10": 2.79, "PBEsol": 3.0}, "mean_from_the_free_atom_eV": {"r²SCAN": 1.49, "r²SCAN+rVV10": 1.11, "PBEsol": 1.41, "HSE06": 1.17, "DD-PBE0": 0.15}, "r²SCAN_lowest_sites": {"cell 1": {"from_its_crystal_eV": 2.9, "charge_correction_in_that_eV": 1.64, "film's_bonds_changed": "none", "neighbours_Å": "O 1.98, O 1.98, O 2.03, O 2.10, O 2.41", "guest's_Bader_charge_e": 1.43, "cell's_moment_μB": 0, "lowest_empty_level": {"over_the_film's_valence_edge_eV": 3.35, "share_on_the_guest": 0.43}, "atoms_within_3.6_Å_of_the_guest_xyz": "O 0.79 -0.08 -1.81; O 0.38 1.71 0.94; O -1.69 -0.44 1.03; O 0.01 -2.01 -0.61; O -1.95 0.75 -1.19; Si -2.62 0.74 0.29; Si 0.47 -1.69 -2.15; Si -0.84 2.92 1.14; Si 1.02 1.23 -2.83; O -2.25 2.17 0.90; Si -2.13 -2.03 1.42; Si 1.81 2.07 1.77; Si 0.29 -3.25 0.46; O -0.70 -2.78 1.64; O -0.33 2.13 -2.69; Si -1.87 1.60 -2.61; O 3.07 1.64 0.89"}, "cell 2": {"from_its_crystal_eV": 3.03, "charge_correction_in_that_eV": 1.64, "film's_bonds_changed": "none", "neighbours_Å": "O 1.99, O 1.99, O 2.00, O 2.13", "guest's_Bader_charge_e": 1.42, "cell's_moment_μB": 0, "lowest_empty_level": {"over_the_film's_valence_edge_eV": 3.44, "share_on_the_guest": 0.35}, "atoms_within_3.6_Å_of_the_guest_xyz": "O 0.29 1.79 -0.80; O -1.49 0.07 1.32; O 0.57 -0.99 -1.64; O 0.89 -0.52 1.87; Si -0.62 -0.65 2.55; O -0.54 -2.68 -0.05; Si 1.93 2.13 -0.60; O 2.47 0.80 -1.37; Si -0.37 -2.43 -1.66; Si 1.64 -0.01 -2.52; O 2.08 2.09 0.99; Si -0.88 2.98 -0.76; O -1.29 2.90 0.78; Si -3.15 0.44 1.29; O -3.37 0.70 -0.28; O -1.82 -1.99 -2.19; O -1.10 -2.16 2.50; Si 2.48 -0.83 2.38"}}}}, "doubts": ["Some of these results are doubtful; see the notes after them."], "notes_on_the_results": {"doubts": ["No lower charge than the stablest was tried."]}, "run_times": ["the guest's starting places, by geometry alone, 2 runs: 17 to 18 s each on 4 vCPUs (Intel Xeon).", "relaxations with a learned potential, and not DFT, 12 runs (109 atoms): 6 to 28 s each on one shared H100.", "relaxations at each charge, in r²SCAN at the searches' cutoff, in our DFT code, 2 runs (109 atoms): 1,231 to 1,334 s each on 8 vCPUs (AMD EPYC 9755).", "single points in r²SCAN, then r²SCAN+rVV10, then PBEsol, with the search for lower states, in our DFT code, 8 runs (108 to 109 atoms): 51 to 497 s each on 8 vCPUs (AMD EPYC, Intel Xeon).", "single points in HSE06, then DD-PBE0, with the search for lower states, in our DFT code, 2 runs (108 atoms): 14 to 21 s each on one H200.", "relaxations of the film with the guest taken out, in r²SCAN at the searches' cutoff, in our DFT code, 2 runs (108 atoms): 239 to 425 s each on 4 vCPUs (Intel Xeon).", "single points in HSE06, then DD-PBE0, with the search for lower states, in our DFT code, 6 runs (109 atoms): 15 to 24 s each on one H100.", "relaxations at each charge, in r²SCAN at the searches' cutoff, in our DFT code, 3 runs (109 atoms): 62 to 179 s each on 4 vCPUs (AMD EPYC 9755).", "the free atom in r²SCAN, in our DFT code (1 atoms): 19 s on 8 vCPUs (AMD EPYC).", "the free atom in r²SCAN+rVV10, in our DFT code (1 atoms): 18 s on 8 vCPUs (AMD EPYC).", "the free atom in PBEsol, in our DFT code (1 atoms): 8 s on 8 vCPUs (AMD EPYC).", "the free atom in HSE06, in our DFT code (1 atoms): 29 s on 8 vCPUs (AMD EPYC).", "the free atom in DD-PBE0, in our DFT code (1 atoms): 34 s on 8 vCPUs (AMD EPYC).", "the guest's own crystal, relaxed in r²SCAN, in our DFT code (2 atoms): 11 s on 8 vCPUs (AMD EPYC).", "the guest's own crystal, relaxed in r²SCAN+rVV10, in our DFT code (2 atoms): 12 s on 8 vCPUs (AMD EPYC).", "the guest's own crystal, relaxed in PBEsol, in our DFT code (2 atoms): 8 s on 8 vCPUs (AMD EPYC)."]}